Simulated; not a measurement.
{"formula": "KZnUN3", "space_group": "P2_1/m", "property": "effective masses", "method": {"name": "r²SCAN without spin–orbit coupling or phonons, as the bare bands' conductivity masses, averaged over each edge's carriers at 300 K", "program": "The DFT code and BoltzTraP2 26.3.1"}, "notes": ["A carrier's mass is the harmonic mean over directions.", "The distance to the next band is the least at one k-point, among the states within 0.1 eV of the edge.", "In reality an actinide's 5f bands are much changed by spin–orbit coupling and by correlation, which are left out, so the figures for any edge that is made of them are only a rough guide.", "Coordinates of k are in the reciprocal axes of the conventional cell.", "The remaining notes are on the crystal's structure and ground state.", "In our tests against measurement, r²SCAN bound U₂N₃ too strongly, by 0.12 to 0.15 eV per atom, though it had UN's formation energy right.", "The gap in r²SCAN is typically 20 to 30% too narrow, by our tests.", "With spin–orbit coupling a gap in r²SCAN is usually too narrow, so it needn't be nearer the real one than the gap without."], "caution": "Some of these results are doubtful; see the notes after them.", "values": {"electron_mass_mₑ": 7.9, "electron_masses_by_direction_mₑ": {"along b": 4.3, "along a": 8.2, "normal to the ab plane": 38}, "electron_density_of_states_mass_mₑ": 8.1, "effective_density_of_conduction_states_at_300_K_per_cm3": 5.8e+20, "conduction_bottom_at": "zone-boundary point k = (0.5, 0, 0)", "distance_to_the_next_conduction_band_eV": 0.19, "hole_mass_mₑ": 1.6, "hole_masses_by_direction_mₑ": {"along [101]": 0.69, "along b": 3.0, "at 15° from [10−1]": 21}, "hole_density_of_states_mass_mₑ": 3.1, "effective_density_of_valence_states_at_300_K_per_cm3": 1.4e+20, "valence_top_at": "Γ", "distance_to_the_next_valence_band_eV": 0.42}, "structure": {"cell": {"a": 6.924, "b": 3.54, "c": 8.901, "beta": 109.55}, "sites": [["K", "2e", 0.1603, 0.25, 0.2073], ["Zn", "2e", 0.8556, 0.25, 0.4425], ["U", "2e", 0.3629, 0.25, 0.8275], ["N", "2e", 0.0574, 0.25, 0.6605], ["N", "2e", 0.5755, 0.25, 0.2906], ["N", "2e", 0.665, 0.25, 0.021]], "relaxed_in": "r²SCAN", "starting_structure": "a calculated one from the Alexandria database"}, "ground_state": {"method": "r²SCAN", "program": "dft", "energy_above_hull_meV_per_atom": 48, "magnetic_order": "none"}, "notes_on_the_results": {"notes": ["The gap of these bands, 1.17 eV, is well under HSE06's with spin–orbit coupling, 2.22, so their edges may be other states than the real ones, or have other shapes."], "on_the_method": {"known_error": "We have no test on bands as narrow as its electrons', whose masses depend strongly on the functional, and whose real carriers often hop as small polarons."}}, "run_times": {"this_property": ["r²SCAN single point with band energies, 2 runs (12 atoms, 48 k-points): 14 s (bands at 1 k-point) and 25 s (bands at 74 k-points) on 4 vCPUs (Intel Xeon).", "r²SCAN single point with band energies, 4 runs (12 atoms, 48 k-points): from 7 s (bands at 293 k-points) to 15 s (bands at 320 k-points) on 16 vCPUs, summing to 41 s.", "BoltzTraP2, band interpolation and Boltzmann transport (12 atoms, 5 bands, 589 irreducible k-points): 6 s on 4 vCPUs (AMD EPYC).", "Together these used 14 vCPU-minutes."]}}